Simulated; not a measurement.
{"formula": "Eu(OH)3", "space_group": "P6_3/m", "property": "band gap", "method": {"name": "HSE06, without phonons or spin–orbit coupling", "program": "dft", "known_error": "We have no test on trivalent europium, whose empty 4f level may set the gap, and in our tests on three chalcogenides of divalent europium, whose gaps start from 4f levels, HSE06 was 1 to 1.5 eV narrower than the measured gap."}, "notes": ["The least direct gap is taken within one spin.", "HSE06 with spin–orbit coupling isn't set up here for magnets.", "Spin–orbit coupling, which is left out, splits a partly filled f shell, and may change this gap markedly.", "The remaining notes are on the crystal's structure and ground state.", "r²SCAN puts Eu's filled 4f levels too high, which narrows the gap of a compound of divalent Eu or closes it, and its volume can be 5% too small. It also binds trivalent Eu too weakly, by about 0.6 eV for each Eu atom beyond its usual error, in our test against measurement.", "r²SCAN can choose the wrong magnetic order, or give one to a crystal that really has none."], "caution": "The crystal's structure or ground state is in some doubt; see the notes after the results.", "values": {"band_gap_eV": 3.29, "gap_type": "indirect", "valence_top_at": "Γ", "conduction_bottom_at": "M", "least_direct_gap_eV": 3.37, "least_direct_gap_at": "Γ", "band_gap_with_spin_orbit_eV": null}, "structure": {"cell": {"a": 6.36, "c": 3.643}, "sites": [["Eu", "2c", "1/3", "2/3", 0.25], ["O", "6h", 0.3935, 0.0833, 0.25], ["H", "6h", 0.2762, 0.137, 0.25]], "relaxed_in": "r²SCAN", "starting_structure": "a calculated one from the Alexandria database"}, "ground_state": {"method": "r²SCAN", "program": "dft", "energy_above_hull_meV_per_atom": 0, "band_gap_eV": 0.44, "magnetic_order": "ferromagnetic", "kind_of_order_is_decided_in_this_method": false}, "notes_on_the_results": {"notes": ["Both edges belong to the majority spin.", "The remaining notes are on the crystal's structure and ground state.", "Learned potentials relaxed some other structures of this formula and put them higher, and DFT didn't calculate them, so one may still be lower.", "Its Eu has a moment of about 6 μB, which marks it as trivalent, or nearly so. The real trivalent ion has no moment in its ground state, since its orbital moment, which is left out here, cancels its spin. r²SCAN also puts its one empty majority-spin 4f level at or just above the Fermi level, which closes any real gap or makes it far too narrow.", "The magnetic order is undecided, since the lowest states are too close to rank with confidence.", "A distortion to a lower symmetry strains the crystal by up to 0.5% and shifts atoms by up to 0.04 Å, which is averaged out in the structure that is given."]}, "run_times": {"this_property": ["HSE06 single point with band energies (14 atoms, 60 k-points, bands at 6 k-points, spin-polarised): 36 s on 16 vCPUs (AMD EPYC)."]}}